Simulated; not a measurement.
{"formula": "C11H12N2S", "space_group": "P-1", "property": "refractive index and optical absorption", "method": {"name": "r²SCAN+rVV10 by independent particles, moved to HSE06's gap, without excitons, local fields, phonons or spin–orbit coupling", "program": "dft", "known_error": "In our tests on three crystals of molecules or rare-gas atoms the refractive index was 6 to 9% too high, partly because their relaxed cells are denser than the measured ones."}, "notes": ["Local fields, which are strong in a molecule or a molecular ion, would lower the index most along its bonds, and can halve the birefringence.", "The onsets rest on HSE06's gap, which is too narrow in such crystals, and leave out excitons, which lower a real edge and so take back much of that error, or reverse it. In our two tests, that gap lay 0.3 and 0.4 eV above the measured edge of absorption.", "Coordinates of k are in the reciprocal axes of the conventional cell.", "The remaining notes are on the crystal's structure and ground state.", "In a crystal of molecules, the gap in r²SCAN+rVV10 was typically 35 to 45% narrower than by G₀W₀ in our tests."], "structure": {"cell": {"a": 6.514, "b": 8.262, "c": 9.303, "alpha": 89.72, "beta": 72.7, "gamma": 80.51}, "sites": [["C", "2i", 0.0418, 0.3295, 0.2924], ["C", "2i", 0.0685, 0.3515, 0.1394], ["C", "2i", 0.0828, 0.0631, 0.7958], ["C", "2i", 0.0756, 0.706, 0.4713], ["C", "2i", 0.1265, 0.9271, 0.2469], ["C", "2i", 0.2266, 0.3025, 0.3449], ["C", "2i", 0.2732, 0.2571, 0.6029], ["C", "2i", 0.2829, 0.0866, 0.667], ["C", "2i", 0.2793, 0.344, 0.0441], ["C", "2i", 0.4383, 0.2972, 0.2506], ["C", "2i", 0.4605, 0.3179, 0.0989], ["H", "2i", 0.057, 0.1532, 0.8882], ["H", "2i", 0.0714, 0.6265, 0.903], ["H", "2i", 0.1048, 1.0098, 0.3434], ["H", "2i", 0.1153, 0.9416, 0.8401], ["H", "2i", 0.2032, 0.3525, 0.6934], ["H", "2i", 0.2565, 0.9617, 0.1531], ["H", "2i", 0.3122, -0.0063, 0.5761], ["H", "2i", 0.3064, 0.3607, 0.9245], ["H", "2i", 0.4253, 0.0648, 0.7083], ["H", "2i", 0.3786, 0.6817, 0.9794], ["H", "2i", 0.4365, 0.2791, 0.5424], ["H", "2i", 0.4226, 0.7184, 0.7062], ["N", "2i", 0.1462, 0.2819, 0.4972], ["N", "2i", 0.1448, 0.6773, 0.5904], ["S", "2i", 0.2448, 0.723, 0.2898]], "relaxed_in": "r²SCAN+rVV10", "starting_structure": "a measured one from the Crystallography Open Database"}, "values": {"refractive_index_at_long_wavelengths": 1.83, "electronic_permittivity": 3.35, "refractive_index_at_589_nm": 1.89, "refractive_index_at_589_nm_by_polarisation": {"at 13° from b": 1.63, "at 17° from a": 1.89, "at 32° from c": 2.11}, "birefringence_at_long_wavelengths": 0.407, "birefringence_at_589_nm": 0.48, "abbe_number": 20, "onset_of_direct_absorption_at_1_per_μm_eV": 4.39, "onset_above_band_gap_eV": 0.05, "onset_of_direct_absorption_at_10_per_μm_eV": 4.39, "direct_absorption_at_589_nm_per_μm": 0, "efficiency_of_an_ideal_solar_cell_0.5_μm_thick_by_direct_absorption_percent": 0.0}, "ground_state": {"method": "r²SCAN+rVV10", "program": "dft", "energy_above_hull_meV_per_atom": 162, "magnetic_order": "none"}, "notes_on_the_results": {"notes": ["Every transition is moved up by 0.75 eV, which makes the least direct gap 4.39 eV, as in HSE06. The band gap in HSE06 is 4.34 eV, and without phonons nothing is absorbed between the two.", "The transition across r²SCAN+rVV10's least direct gap, at a point near k = (0.33, 0.33, 0), is allowed: its Kane energy 2|p|²/m is 1.87 eV, as a mean over polarisations.", "Some polarisation reaches 1 per μm at 4.39 eV, and at 4.52 eV all of them do, a spread of 0.13 eV. The first polarisation lies at 34° from c and the last at 18° from a, 89° apart.", "Up to 11 eV, the mean ε₂, smoothed by 0.1 eV, has peaks of 5.1 at 4.5 eV, 4.8 at 4.8 eV, 3.0 at 5.8 eV and 1.9 at 8.0 eV.", "The remaining notes are on the crystal's structure and ground state.", "Its volume ends 6% smaller than in the measured structure from which it began. The calculation leaves out thermal and zero-point expansion."]}, "run_times": {"this_property": ["HSE06 single point with band energies (52 atoms, 12 k-points, bands at 9 k-points): 28 s on 16 vCPUs (AMD EPYC).", "r²SCAN+rVV10 single point with independent-particle optics (52 atoms, 45 k-points, 191 bands, k·p interpolation between the k-points): 45 s on 16 vCPUs (AMD EPYC).", "r²SCAN+rVV10 single point with independent-particle optics (52 atoms, 45 k-points, 1 k-point for the optics, 77 empty bands): 23 s on 16 vCPUs (AMD EPYC).", "Together these used 26 vCPU-minutes."]}}